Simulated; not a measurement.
{"material": "amorphous SiO₂/largely crystalline HfO₂ with an oxide layer of 75% Li and 25% Ca", "family": "dipole layers between amorphous silica and largely crystalline hafnia", "design": {"dopant": "Li", "codopant": "Ca", "share": 25}, "added_cations_1e14_per_cm2": {"Ca": 1.81, "Li": 5.44}, "method": "Learned potentials made this structure. NEP89 quenched the two films, and PET-MAD relaxed them, and then, with every mass set to 25 u, melted the middle of the stack at 5000 K, held it at 3200 K for 4.5 ps, cooled it to 1400 K in 9 ps and then to 100 K, and relaxed it. r²SCAN at 500 eV (PAW, Γ point, dipole correction) then relaxed it for up to 12 steps, towards 0.12 eV/Å. Atoms tagged 0 stayed where the potentials put them, and those tagged 2 moved as one body. The undoped stacks' and crystalline oxides' values were calculated beforehand in the DFT code, with the same PAW files. A threshold shift is the vacuum step of a blank, which is the same stack with a layer of HfO₂, less this stack's.", "check_against_measurements": "This method missed its check: for six elements, differences between mean shifts were 0.32 V off, where 0.25 was allowed and predicting no change gives 0.44. That supports a large change's direction, and not its size. The other quantities are unchecked. No measured shift was compared for Ca. No measured shift was compared for Li.", "limits": "There is no silicon channel, gate metal or fixed charge, and the layer was put at the interface by hand. The potentials have no explicit long-range electrostatics. PET-MAD's energies favour large dipoles more than r²SCAN's do, so it probably exaggerates differences between layers. The slab's free faces can set its gap. The melt's height is fixed by an assumed volume for each oxide, which the added thickness mostly repeats.", "note": "This is one small glass. Its step scatters from glass to glass by 0.6 to 1.2 V, depending on the layer, so only the mean of many is a prediction. A state's shares are as the DFT code divides it among the atoms, and another division would give other shares.", "zero_of_the_shifts": "The blank only adds HfO₂ to HfO₂, which should shift nothing, yet its vacuum step lies 0.26 ± 0.05 V from that of the stack with no layer, for an unknown cause. So the zero of these shifts is unsure by about that much, and those from the blank were mostly more negative than the measured ones.", "threshold_shift_of_all_cells_V": {"mean": -0.872, "standard_error": 0.086, "cells": 127, "mean_from_the_stack_with_no_layer": -0.613}, "r2SCAN": {"vacuum_step_hafnia_less_silica_eV": -1.018, "slab_gap_eV": 4.16, "highest_filled_state_shares": {"O": 0.91, "Si": 0.0, "Hf": 0.06, "Li": 0.0, "Ca": 0.02}, "lowest_empty_state_shares": {"O": 0.4, "Si": 0.0, "Hf": 0.6, "Li": 0.0, "Ca": 0.0}, "threshold_shift_V": -0.599, "largest_force_left_eV_per_angstrom": 0.082, "dopants": {"Ca": {"effective_coordination_number": 4.48, "oxygen_bond_angstrom": 2.319, "share_of_its_oxygens_on_Si": 0.8, "share_of_its_oxygens_on_Hf": 0.3}, "Li": {"effective_coordination_number": 2.72, "oxygen_bond_angstrom": 1.92, "share_of_its_oxygens_on_Si": 0.75, "share_of_its_oxygens_on_Hf": 0.33}}, "Si_O_Si_bridges": 43, "oxygens_on_one_Si": 10, "O_O_bonds": 0}, "structure_from_the_learned_potentials": {"cell_angstrom": [10.5, 10.5, 28.0], "elements": "O O O O Si O Si O O O O O Si O O Si Si Si O Si Si O O O Si O Si O O Si O O O Si O O O O O Si Si O O Si O O O O O Si Si O O O O O O Si Si O Si O O O Si Si O O Si O O Si O O Hf Hf O O O O O O O O O Hf Hf O Hf O Hf Hf Hf Hf O O Hf O Hf O O O O O O O O Hf Hf O Hf Hf Hf O O O Hf O O O O O O Hf O Hf O O O O O O Hf Hf O O O Hf O O O O Hf Hf Li Li O O Ca O Li O Li Ca Li Li O", "tags": "1011000011011110101110010000111011011111000100010111010000001110010100101121121211222112121112222122121112122222112222212112111112122121111222121111111111111", "positions_angstrom": [[6.205, 6.688, 14.052], [8.443, 6.073, 7.933], [4.105, 8.71, 9.785], [4.937, 9.902, 12.042], [9.724, 2.888, 8.414], [2.887, 0.908, 8.119], [4.263, 3.494, 7.086], [10.034, 6.24, 5.923], [0.896, 9.263, 10.148], [9.976, 0.326, 11.708], [4.219, 4.968, 6.42], [9.222, 6.637, 10.346], [3.477, 1.776, 9.329], [4.878, 6.348, 10.754], [2.602, 4.388, 11.878], [7.697, 0.242, 5.944], [2.167, 2.78, 11.892], [8.454, 5.959, 6.3], [8.458, 2.58, 11.91], [1.969, 5.895, 11.949], [2.177, 5.713, 14.855], [3.634, 6.554, 8.281], [2.22, 6.694, 6.117], [0.513, 2.683, 12.032], [1.938, 1.7, 7.032], [7.77, 4.581, 5.709], [6.352, 8.117, 6.204], [4.83, 7.526, 6.059], [7.69, 4.55, 10.208], [5.066, 9.853, 10.445], [5.786, 3.096, 11.315], [3.028, 2.708, 6.33], [8.917, 8.889, 9.124], [8.814, 5.419, 9.38], [8.655, 2.882, 7.227], [9.487, 1.906, 9.683], [3.618, 4.961, 15.034], [2.438, 6.625, 13.384], [2.363, 2.153, 10.413], [9.765, 1.849, 11.281], [7.491, 9.409, 8.587], [9.236, 10.458, 5.5], [0.541, 7.594, 8.018], [0.56, 9.599, 11.718], [6.641, 9.567, 5.472], [3.904, 3.24, 8.679], [10.012, 4.357, 9.049], [6.596, 9.743, 9.895], [6.643, 8.289, 7.786], [3.814, 7.094, 9.838], [7.244, 3.652, 11.534], [1.808, 9.79, 12.654], [7.672, 0.173, 7.578], [0.37, 5.718, 12.011], [0.144, 10.117, 7.785], [0.609, 8.67, 5.617], [5.844, 3.1, 6.916], [0.024, 8.908, 8.866], [0.727, 7.261, 6.417], [7.322, 1.73, 5.392], [9.705, 6.842, 11.876], [8.581, 6.594, 12.958], [2.388, 6.822, 10.691], [1.306, 0.767, 5.86], [0.179, 10.134, 6.155], [7.486, 5.795, 13.831], [0.671, 2.4, 7.833], [7.241, 4.454, 12.951], [3.73, 6.478, 6.684], [7.495, 7.1, 5.658], [4.633, 0.885, 9.984], [7.357, 3.101, 6.298], [7.476, 5.212, 18.269], [10.293, 1.794, 18.855], [7.405, 7.106, 22.18], [0.98, 3.576, 18.455], [10.234, 8.3, 12.23], [8.553, 1.857, 22.608], [2.283, 1.819, 18.895], [8.879, 3.608, 20.795], [7.758, 10.403, 16.925], [2.262, 8.696, 18.212], [3.302, 5.353, 22.606], [0.905, 3.604, 20.602], [0.866, 8.856, 22.561], [1.165, 0.069, 18.452], [9.072, 1.597, 16.926], [8.554, 8.855, 22.608], [6.279, 3.609, 18.534], [6.154, 3.609, 20.595], [3.78, 9.086, 16.822], [3.639, 1.881, 17.445], [1.114, 7.038, 18.413], [7.405, 3.606, 22.182], [3.308, 8.86, 22.604], [6.112, 8.858, 22.549], [4.744, 8.859, 21.075], [9.922, 3.655, 17.05], [9.996, 8.857, 21.086], [3.308, 1.857, 22.604], [10.16, 7.18, 16.972], [3.624, 3.606, 20.787], [7.603, 7.34, 16.888], [10.24, 5.39, 18.908], [0.88, 4.865, 14.635], [3.629, 7.107, 20.795], [2.505, 0.299, 16.851], [4.744, 1.858, 21.075], [7.408, 0.105, 22.181], [0.864, 1.858, 22.563], [9.996, 1.858, 21.087], [2.158, 3.605, 22.185], [6.386, 0.109, 18.44], [2.209, 6.588, 16.269], [8.877, 7.11, 20.79], [6.108, 5.357, 22.552], [2.158, 7.106, 22.186], [6.155, 7.105, 20.593], [0.907, 7.109, 20.601], [4.993, 3.546, 17.004], [3.628, 0.109, 20.788], [5.005, 5.382, 18.927], [5.011, 0.23, 16.952], [2.163, 0.106, 22.187], [2.283, 5.398, 18.609], [6.255, 7.176, 18.479], [7.467, 2.049, 18.196], [10.289, 10.411, 16.98], [5.023, 1.834, 18.994], [0.86, 5.361, 22.553], [4.831, 7.114, 16.979], [8.55, 5.359, 22.605], [4.742, 5.356, 21.077], [3.719, 5.244, 17.141], [6.112, 1.859, 22.548], [5.029, 8.904, 18.836], [10.314, 8.827, 19.004], [9.012, 5.498, 17.024], [7.537, 8.854, 18.931], [8.881, 0.106, 20.795], [0.906, 0.106, 20.606], [6.156, 0.106, 20.595], [8.924, 8.842, 17.48], [9.992, 5.36, 21.081], [3.322, 0.142, 13.165], [4.847, 4.491, 10.454], [2.425, 3.479, 16.997], [3.195, 2.105, 12.913], [9.686, 3.628, 14.007], [8.256, 5.228, 15.161], [1.994, 8.636, 14.107], [8.967, 1.951, 15.105], [4.969, 1.548, 11.886], [4.63, 7.788, 12.976], [3.989, 3.65, 13.771], [6.166, 7.336, 15.681], [3.708, 8.874, 14.893]]}, "structure_after_r2SCAN": {"cell_angstrom": [10.5, 10.5, 28.0], "elements": "O O O O Si O Si O O O O O Si O O Si Si Si O Si Si O O O Si O Si O O Si O O O Si O O O O O Si Si O O Si O O O O O Si Si O O O O O O Si Si O Si O O O Si Si O O Si O O Si O O Hf Hf O O O O O O O O O Hf Hf O Hf O Hf Hf Hf Hf O O Hf O Hf O O O O O O O O Hf Hf O Hf Hf Hf O O O Hf O O O O O O Hf O Hf O O O O O O Hf Hf O O O Hf O O O O Hf Hf Li Li O O Ca O Li O Li Ca Li Li O", "tags": "1011000011011110101110010000111011011111000100010111010000001110010100101121121211222112121112222122121112122222112222212112111112122121111222121111111111111", "positions_angstrom": [[6.112, 6.405, 13.845], [8.443, 6.073, 7.933], [4.075, 8.719, 9.778], [4.926, 9.879, 12.029], [9.724, 2.888, 8.414], [2.887, 0.908, 8.119], [4.263, 3.494, 7.086], [10.034, 6.24, 5.923], [0.958, 9.288, 10.092], [9.948, 0.232, 11.661], [4.219, 4.968, 6.42], [8.868, 6.487, 10.468], [3.463, 1.778, 9.328], [4.818, 6.366, 10.756], [2.491, 4.353, 11.829], [7.697, 0.242, 5.944], [2.088, 2.736, 11.859], [8.454, 5.959, 6.3], [8.315, 2.362, 11.78], [1.841, 5.858, 11.85], [2.066, 5.698, 14.726], [3.634, 6.554, 8.281], [2.22, 6.694, 6.117], [0.43, 2.608, 11.986], [1.938, 1.7, 7.032], [7.77, 4.581, 5.709], [6.352, 8.117, 6.204], [4.83, 7.526, 6.059], [7.58, 4.286, 9.934], [5.049, 9.859, 10.436], [5.708, 3.182, 11.483], [3.028, 2.708, 6.33], [8.916, 8.868, 9.144], [8.72, 5.332, 9.354], [8.655, 2.882, 7.227], [9.502, 1.851, 9.632], [3.478, 4.891, 14.829], [2.298, 6.604, 13.27], [2.314, 2.136, 10.376], [9.704, 1.741, 11.229], [7.491, 9.409, 8.587], [9.236, 10.458, 5.5], [0.541, 7.594, 8.018], [0.572, 9.549, 11.66], [6.641, 9.567, 5.472], [3.904, 3.24, 8.679], [10.012, 4.357, 9.049], [6.577, 9.757, 9.879], [6.643, 8.289, 7.786], [3.762, 7.104, 9.82], [7.243, 3.558, 11.394], [1.797, 9.738, 12.62], [7.672, 0.173, 7.578], [0.244, 5.649, 11.891], [0.144, 10.117, 7.785], [0.609, 8.67, 5.617], [5.844, 3.1, 6.916], [0.024, 8.908, 8.866], [0.727, 7.261, 6.417], [7.322, 1.73, 5.392], [9.583, 6.795, 11.891], [8.632, 6.791, 13.18], [2.316, 6.778, 10.607], [1.306, 0.767, 5.86], [0.179, 10.134, 6.155], [7.525, 5.721, 13.703], [0.671, 2.4, 7.833], [7.673, 4.576, 12.567], [3.73, 6.478, 6.684], [7.495, 7.1, 5.658], [4.626, 0.908, 10.003], [7.357, 3.101, 6.298], [7.435, 5.025, 18.046], [10.238, 1.596, 18.588], [7.368, 6.908, 21.912], [0.93, 3.378, 18.188], [10.259, 8.216, 12.048], [8.516, 1.658, 22.34], [2.233, 1.63, 18.623], [8.842, 3.409, 20.527], [7.7, 10.209, 16.66], [2.226, 8.538, 18.057], [3.265, 5.154, 22.338], [0.868, 3.405, 20.334], [0.829, 8.657, 22.293], [1.108, -0.121, 18.191], [9.012, 1.385, 16.657], [8.517, 8.656, 22.34], [6.228, 3.414, 18.268], [6.116, 3.41, 20.327], [3.736, 8.882, 16.651], [3.583, 1.687, 17.175], [1.081, 6.868, 18.151], [7.368, 3.408, 21.914], [3.271, 8.661, 22.336], [6.075, 8.659, 22.281], [4.707, 8.66, 20.807], [9.869, 3.447, 16.783], [9.959, 8.658, 20.818], [3.27, 1.658, 22.336], [10.112, 6.994, 16.729], [3.587, 3.408, 20.519], [7.556, 7.139, 16.618], [10.203, 5.196, 18.64], [0.713, 4.919, 14.594], [3.592, 6.908, 20.527], [2.453, 0.089, 16.6], [4.707, 1.66, 20.806], [7.371, -0.093, 21.913], [0.826, 1.659, 22.295], [9.959, 1.659, 20.819], [2.121, 3.406, 21.917], [6.342, -0.074, 18.173], [2.178, 6.57, 16.136], [8.84, 6.911, 20.522], [6.071, 5.159, 22.284], [2.121, 6.908, 21.918], [6.118, 6.906, 20.325], [0.87, 6.911, 20.333], [4.939, 3.368, 16.732], [3.591, -0.089, 20.52], [4.959, 5.176, 18.668], [4.962, 0.039, 16.707], [2.126, -0.092, 21.918], [2.233, 5.206, 18.365], [6.235, 6.966, 18.218], [7.411, 1.861, 17.918], [10.245, 10.213, 16.701], [4.972, 1.653, 18.722], [0.823, 5.162, 22.285], [4.8, 6.907, 16.748], [8.513, 5.161, 22.336], [4.704, 5.158, 20.809], [3.672, 5.056, 16.926], [6.075, 1.661, 22.28], [4.99, 8.712, 18.567], [10.258, 8.642, 18.734], [8.984, 5.311, 16.816], [7.494, 8.658, 18.661], [8.844, -0.092, 20.527], [0.869, -0.093, 20.338], [6.118, -0.093, 20.327], [8.873, 8.653, 17.207], [9.955, 5.161, 20.812], [3.334, 0.025, 13.2], [4.834, 4.52, 10.454], [2.368, 3.294, 16.739], [3.127, 2.078, 12.879], [9.664, 3.498, 13.93], [8.134, 4.962, 15.007], [1.968, 8.543, 14.007], [8.904, 1.736, 14.839], [4.941, 1.533, 11.934], [4.608, 7.693, 12.845], [4.025, 3.69, 13.526], [6.086, 7.181, 15.442], [3.72, 8.719, 14.708]]}, "run_times": ["melt and quench of 2 cells with the learned potential PET-MAD, 64 runs (157 atoms): 1,968 to 5,883 s each on 4 vCPUs (AMD EPYC, Intel Xeon).", "r²SCAN relaxation, 127 runs (157 atoms): 94 to 970 s each on 16 vCPUs (AMD EPYC, Intel Xeon).", "HSE06 single point, 4 runs (157 atoms): 369 to 795 s each on 16 vCPUs (AMD EPYC, Intel Xeon)."]}